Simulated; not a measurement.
{"formula": "Ag2MnF8", "space_group": "P-3m1", "property": "magnetic ground state among collinear orders", "method": {"name": "r²SCAN+U (U = 1.7 eV on Mn)", "program": "dft", "known_error": "On oxides and halides with a U in our tests, it told rightly whether a magnet has a net moment or is an antiferromagnet in 158 of 184, missed measured ordered moments by 0.3 μB on average, and gave an order to 10 of 11 that really have none. Its competing phases and elements may have used any of our builds. Put on one zero, their energies agreed within 0.13 meV per atom in nine of ten, but about one magnetic run in fifty ended in another state."}, "notes": ["The moments are spins alone, and a site's is that within a sphere whose radius is about 0.4 of its atom's shortest bond."], "caution": "Some of these results are doubtful; see the notes after them.", "values": {"magnetic_order": "antiferromagnetic", "kind_of_order_is_decided_in_this_method": true, "net_moment_μB_per_formula_unit": 0.0, "site_moments_μB": {"Ag": [0.38, -0.38], "Mn": [2.49, -2.49]}, "list_of_orders": [{"order": "the ground state's order (spins opposed in all of the Mn–Mn pairs at 4.14 Å and none at 6.42 Å)", "energy_meV_per_magnetic_atom": -77}, {"order": "spins opposed in all of the Mn–Mn pairs at 4.14 Å and 2/3 at 6.42 Å", "energy_meV_per_magnetic_atom": -75}, {"order": "spins opposed in none of the Mn–Mn pairs at 4.14 Å and 2/3 at 6.42 Å (no moment on Ag)", "energy_meV_per_magnetic_atom": -0.6}, {"order": "parallel spins (no moment on Ag)", "energy_meV_per_magnetic_atom": 0}]}, "structure": {"cell": {"a": 6.419, "c": 4.142}, "sites": [["Ag", "2d", "1/3", "2/3", 0.2127], ["Mn", "1a", 0, 0, 0], ["F", "2d", "1/3", "2/3", 0.715], ["F", "6i", 0.1354, 0.8646, 0.2422]], "relaxed_in": "r²SCAN+U (U = 1.7 eV on Mn)", "starting_structure": "a calculated one from the Alexandria database"}, "ground_state": {"method": "r²SCAN+U", "program": "dft", "energy_above_hull_meV_per_atom": 76}, "notes_on_the_results": {"notes": ["By their coarse meshes of k-points, the list's energies can be several meV off.", "Another structure of this formula, one from Alexandria in space group C2/m, lies 37 meV per atom below the crystal.", "Spins are opposed in all of the Mn–Mn pairs at 4.14 Å. The spins form alternating (001) layers, 4.1 Å apart. The pairs that F bridges at over 140° are Ag–F–Mn at 3.81 Å (143°), all opposed; and Ag–F–Ag at 4.14 Å (180°), all opposed.", "This is the lowest state found from 16 collinear starts. The list's distances and energies, per Mn, are from rougher runs with fewer k-points, on the structure relaxed from parallel spins. With the two compared states relaxed and with the full k-points, this state lies 79 meV per Mn below parallel spins. The list leaves out further states, from −66 up. In the list, the states at −0.6 and 0 are metals.", "The crystal has moments on Ag, which has no U, and in our tests on such compounds the gap in r²SCAN+U was typically a third of HSE06's."]}}